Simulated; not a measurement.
{"material": "Pnma Ni₂Si(100) on Pm-3m NdZn(110)", "family": "joints between two conductors", "design": {"substrate": "NdZn", "film": "Ni2Si", "fit": 1}, "method": "One abrupt interface between two stoichiometric slabs in vacuum, at 0 K, with the film strained to the substrate. Indices are on the axes of each space group's standard setting. Each crystal was relaxed beforehand in r²SCAN+rVV10 in VASP. The learned potential PET-MAD ranked its faces and endings, and with D3 chose the arrangement, and but for magnetic metals and some other magnets set the film's thinning and inner displacements and each slab's far face, which DFT holds as they are. r²SCAN+rVV10 in our DFT code (PAW, 480 eV, dipole correction) relaxed up to 6 Å on each side of the interface, and the same atoms of each slab alone, for up to three pairs of endings. The values are those of the pair with the highest work of separation less the cost of its two cuts, which is the potential's less what the bare slabs gain in DFT.", "check_against_measurements": {"summary": "The works were compared with published values for 30 pairs. The 6 pairs of solid elements, whose values rest on estimated surface energies, were 0.27 J/m² off (root mean square), but the 24 of a metal on a carbide, nitride or boride, mostly measured as liquid drops and then raised by 28% (the median by which the solid metals' calculated surface energies exceed their liquids' measured surface tensions), were 1.3 J/m² too high on average, and their differences hardly beat predicting none (1.15 against 1.26 J/m²). The work functions of 41 faces, nearly all of elements, were 0.31 eV off, and 0.11 eV too low on average. Works between other compounds, and the distance, are unchecked. About a fifth of the library was added after this comparison: most of its magnets, ordered alloys and semimetals, every crystal of over 24 atoms, and those with Pr, Nd or a noble gas.", "properties": {"work of separation": {"bar": "missed, with an error in a change of 1.18 J/m², against a bar of 0.45 and 1.44 for predicting no change", "least_change_taken_as_resolved": "1.45 J/m²"}, "contact potential": {"bar": "missed, with an error in a change of 0.41 eV, against a bar of 0.30 and 0.82 for predicting no change", "least_change_taken_as_resolved": "0.45 eV"}}}, "warnings": ["The 4f electrons of Nd are held in the core, as for a trivalent atom, by pslibrary's PAW files with an added f projector that was set by agreement with VASP.", "Nothing tests how far the two crystals would react in time, or whether this interface could be grown. Other faces, endings or oxygen contents can give very different values."], "caution": "Some of these results are doubtful; see the notes after them.", "substrate": {"formula": "NdZn", "space_group": "Pm-3m", "lattice_lengths_A": [3.652, 3.652, 3.652], "face": "(110)", "cells_in_the_ending": 1, "outer_planes_before_relaxing": "NdZn, NdZn at 2.6 Å", "on_the_relaxed_bare_face": "each element's outermost atom lies at a depth of 0.0 Å for Nd and 0.1 Å for Zn", "bare_work_function_eV": 3.38}, "film": {"formula": "Ni2Si", "space_group": "Pnma", "lattice_lengths_A": [4.913, 3.698, 6.996], "face": "(100)", "cells_in_the_ending": 1, "outer_planes_before_relaxing": "Ni, Ni at 0.4 Å, NiSi at 1.1 Å, NiSi at 1.7 Å", "on_the_relaxed_bare_face": "each element's outermost atom lies at a depth of 0.0 Å for Ni and 0.7 Å for Si", "note": "The lattice lengths are the unstrained crystal's, and the bare levels the strained film's.", "bare_work_function_eV": 4.66}, "fit": "3 cells of Ni₂Si(100) on 4 of NdZn(110), with [010] along [001], in 75.4 Å² and 130 atoms; the film is strained by −1.2% and −1.6% in the plane and +1.6% along its normal", "values": {"work_of_separation_J_per_m2": 3.42, "shortest_distance_across_A": 2.38, "contact_potential_eV": 1.28}, "standard_errors": {}, "definitions": {"work_of_separation_J_per_m2": "The energy to part the interface into two relaxed slabs, with the film still strained.", "shortest_distance_across_A": "The shortest distance between an atom of the substrate and one of the film.", "contact_potential_eV": "The film's work function less the substrate's, on the bare faces that join."}, "search": ["the learned potential PET-MAD, with D3's dispersion, relaxed 30 placings of 3 pairs of endings, and has a work of separation of 3.51 J/m² for this one", "NdZn ends, before relaxing and in one cell of its face, in NdZn, NdZn at 2.6 Å", "Ni₂Si ends, before relaxing and in one cell of its face, in Ni, Ni at 0.4 Å, NiSi at 1.1 Å, NiSi at 1.7 Å", "the potential has no spin, and was given La in place of Nd"], "other_endings": ["in the same DFT with Ni₂Si ending in Ni, NiSi at 0.7 Å, NiSi at 1.3 Å, Ni at 2.0 Å, which ranks 0.14 J/m² behind: contact potential +1.57 eV and work of separation 3.18 J/m², with a bare work function of 4.95 eV for Ni₂Si and Ni–Zn nearest across (its joined cell's furthest atom, of Nd, moved 0.49 Å; less sure, for a slab that may have changed form)", "in the same DFT with Ni₂Si ending in NiSi, NiSi at 0.7 Å, Ni at 1.4 Å, Ni at 1.8 Å, which ranks 0.54 J/m² behind: contact potential +1.31 eV and work of separation 2.90 J/m², with a bare work function of 4.69 eV for Ni₂Si and Ni–Zn nearest across (its joined cell's furthest atom, of Zn, moved 1.16 Å)"], "bonding": "shortest distance across 2.38 Å (Ni–Zn, the film's atom first); contacts within 1.17 times their covalent radii and 0.7 Å of both atoms' shortest: Ni–Zn 11.9 per nm² at 2.38–2.64 Å, Ni–Nd 19.9 per nm² at 2.56–3.24 Å, Si–Nd 9.3 per nm² at 3.00–3.22 Å", "structure": {"cell_A": [[3.652, 0.0, 0.0], [0.0, 20.658, 0.0], [0.0, 0.0, 38.4]], "symbols": "Nd Zn Nd Zn Nd Zn Nd Zn Nd Zn Nd Zn Nd Zn Nd Zn Nd Zn Nd Zn Nd Zn Nd Zn Nd Zn Nd Zn Nd Zn Nd Zn Nd Zn Nd Zn Nd Zn Nd Zn Ni Si Si Ni Ni Ni Ni Si Si Ni Ni Ni Ni Si Si Ni Ni Ni Ni Si Si Ni Ni Ni Ni Si Si Ni Ni Ni Ni Si Si Ni Ni Ni Ni Si Si Ni Ni Ni Ni Si Si Ni Ni Ni Ni Si Si Ni Ni Ni Ni Si Si Ni Ni Ni Ni Si Si Ni Ni Ni Ni Si Si Ni Ni Ni Ni Si Si Ni Ni Ni Ni Si Si Ni Ni Ni Ni Si Si Ni Ni Ni", "substrate_atoms": 40, "positions_from_the_learned_potential_A": [[0.0, 20.64, 7.3], [1.83, 2.57, 7.58], [3.65, 2.58, 10.14], [1.83, 0.0, 9.84], [0.0, 0.0, 12.72], [1.83, 2.58, 12.72], [3.64, 2.44, 15.54], [1.82, 20.44, 15.41], [3.65, 20.21, 18.2], [1.82, 2.58, 18.33], [0.0, 5.15, 7.3], [1.83, 7.73, 7.58], [3.65, 7.75, 10.14], [1.83, 5.17, 9.84], [0.0, 5.16, 12.72], [1.83, 7.75, 12.72], [3.64, 7.77, 15.42], [1.82, 5.1, 15.42], [3.64, 5.25, 18.27], [1.82, 7.92, 18.01], [0.0, 10.31, 7.3], [1.83, 12.89, 7.58], [3.65, 12.91, 10.14], [1.83, 10.33, 9.84], [0.0, 10.33, 12.72], [1.83, 12.91, 12.72], [3.64, 13.08, 15.29], [1.82, 10.46, 15.39], [3.65, 10.49, 18.13], [1.82, 13.11, 17.71], [0.0, 15.48, 7.3], [1.83, 18.06, 7.58], [3.65, 18.08, 10.14], [1.83, 15.5, 9.84], [0.0, 15.49, 12.72], [1.83, 18.08, 12.72], [3.64, 17.86, 15.13], [1.82, 15.49, 15.96], [3.64, 15.66, 18.67], [1.82, 17.88, 17.57], [3.64, 12.83, 31.1], [3.65, 10.58, 31.04], [1.82, 7.12, 30.66], [1.82, 9.38, 30.5], [1.82, 11.72, 29.9], [3.65, 7.96, 29.52], [3.64, 10.32, 28.73], [3.65, 12.59, 28.75], [1.82, 9.14, 28.21], [1.82, 6.87, 28.12], [1.82, 11.38, 27.39], [3.64, 8.42, 27.01], [3.64, 12.89, 26.42], [3.64, 10.64, 26.19], [1.82, 7.2, 25.82], [1.82, 9.44, 25.61], [1.82, 11.86, 24.98], [3.64, 7.85, 24.54], [3.64, 10.29, 23.93], [3.64, 12.56, 23.83], [1.82, 9.1, 23.28], [1.82, 6.87, 23.03], [1.82, 11.29, 22.54], [3.64, 8.38, 22.08], [3.64, 12.85, 21.61], [3.65, 10.62, 21.17], [1.82, 7.08, 20.6], [1.82, 9.39, 20.67], [1.82, 11.83, 20.12], [3.64, 8.02, 19.64], [3.64, 5.95, 31.1], [3.65, 3.7, 31.04], [1.82, 0.23, 30.66], [1.82, 2.49, 30.5], [1.82, 4.83, 29.9], [3.65, 1.07, 29.52], [3.64, 3.44, 28.73], [3.65, 5.71, 28.75], [1.82, 2.25, 28.21], [1.82, 20.65, 28.12], [1.82, 4.49, 27.39], [3.64, 1.53, 27.01], [3.64, 6.01, 26.42], [3.64, 3.76, 26.19], [1.82, 0.31, 25.82], [1.82, 2.56, 25.61], [1.82, 5.01, 24.98], [3.64, 0.97, 24.57], [3.64, 3.41, 23.95], [3.64, 5.67, 23.71], [1.82, 2.22, 23.33], [1.82, 20.64, 23.08], [1.82, 4.44, 22.58], [3.64, 1.46, 22.16], [3.64, 5.99, 21.42], [3.65, 3.72, 21.21], [1.82, 0.26, 20.68], [1.82, 2.51, 20.92], [1.82, 4.79, 20.18], [3.64, 1.59, 19.7], [3.64, 19.72, 31.1], [3.65, 17.47, 31.04], [1.82, 14.01, 30.66], [1.82, 16.26, 30.5], [1.82, 18.6, 29.9], [3.65, 14.84, 29.52], [3.64, 17.21, 28.73], [3.65, 19.48, 28.75], [1.82, 16.02, 28.21], [1.82, 13.76, 28.12], [1.82, 18.26, 27.39], [3.64, 15.3, 27.01], [3.64, 19.78, 26.42], [3.64, 17.53, 26.19], [1.82, 14.08, 25.82], [1.82, 16.33, 25.61], [1.82, 18.77, 24.96], [3.64, 14.78, 24.57], [3.65, 17.2, 23.92], [3.64, 19.45, 23.71], [1.82, 16.01, 23.3], [1.82, 13.75, 23.15], [1.82, 18.24, 22.51], [3.65, 15.25, 22.1], [3.65, 19.79, 21.42], [3.65, 17.59, 21.09], [1.82, 14.04, 20.79], [1.82, 16.32, 20.89], [1.82, 18.64, 20.01], [3.65, 13.17, 19.26]], "relaxed_positions_A": [[0.0, 20.64, 7.3], [1.83, 2.57, 7.58], [3.65, 2.58, 10.14], [1.83, 0.0, 9.84], [0.0, 0.0, 12.72], [1.83, 2.58, 12.72], [3.65, 2.47, 15.43], [1.83, 20.48, 15.27], [3.65, 20.22, 17.94], [1.82, 2.52, 18.04], [0.0, 5.15, 7.3], [1.83, 7.73, 7.58], [3.65, 7.75, 10.14], [1.83, 5.17, 9.84], [0.0, 5.16, 12.72], [1.83, 7.75, 12.72], [3.65, 7.74, 15.38], [1.83, 5.07, 15.3], [3.65, 5.14, 17.95], [1.82, 7.84, 17.85], [0.0, 10.31, 7.3], [1.83, 12.89, 7.58], [3.65, 12.91, 10.14], [1.83, 10.33, 9.84], [0.0, 10.33, 12.72], [1.83, 12.91, 12.72], [3.65, 12.94, 15.23], [1.83, 10.33, 15.34], [3.65, 10.41, 17.9], [1.82, 12.99, 17.55], [0.0, 15.48, 7.3], [1.83, 18.06, 7.58], [3.65, 18.08, 10.14], [1.83, 15.5, 9.84], [0.0, 15.49, 12.72], [1.83, 18.08, 12.72], [3.65, 17.95, 15.18], [1.83, 15.45, 15.71], [3.65, 15.55, 18.39], [1.82, 17.83, 17.6], [3.65, 12.88, 30.99], [3.65, 10.63, 30.92], [1.82, 7.16, 30.54], [1.82, 9.42, 30.38], [1.82, 11.76, 29.79], [3.65, 8.0, 29.41], [3.65, 10.37, 28.62], [3.65, 12.64, 28.63], [1.82, 9.18, 28.1], [1.82, 6.92, 28.0], [1.82, 11.42, 27.28], [3.65, 8.46, 26.89], [3.65, 12.94, 26.3], [3.65, 10.69, 26.07], [1.82, 7.24, 25.7], [1.82, 9.49, 25.49], [1.82, 11.94, 24.82], [3.65, 7.83, 24.39], [3.65, 10.31, 23.83], [3.65, 12.55, 23.6], [1.82, 9.1, 23.21], [1.82, 6.89, 22.92], [1.82, 11.25, 22.35], [3.65, 8.53, 21.89], [3.65, 12.91, 21.42], [3.65, 10.69, 20.89], [1.82, 7.23, 20.62], [1.82, 9.45, 20.31], [1.82, 11.88, 19.94], [3.65, 7.89, 19.43], [3.65, 5.99, 30.99], [3.65, 3.74, 30.92], [1.82, 0.28, 30.54], [1.82, 2.54, 30.38], [1.82, 4.87, 29.79], [3.65, 1.11, 29.41], [3.65, 3.48, 28.62], [3.65, 5.75, 28.63], [1.82, 2.29, 28.1], [1.82, 20.69, 28.0], [1.82, 4.53, 27.28], [3.65, 1.57, 26.89], [3.65, 6.05, 26.3], [3.65, 3.8, 26.07], [1.82, 0.36, 25.7], [1.82, 2.6, 25.49], [1.82, 5.07, 24.83], [3.65, 0.9, 24.36], [3.65, 3.4, 23.86], [3.65, 5.64, 23.53], [1.82, 2.21, 23.2], [1.82, 20.66, 22.78], [1.82, 4.4, 22.42], [3.65, 1.61, 21.93], [3.65, 6.05, 21.31], [3.65, 3.84, 20.89], [1.82, 0.37, 20.44], [1.82, 2.63, 20.62], [1.82, 5.01, 20.02], [3.65, 1.66, 19.45], [3.65, 19.76, 30.99], [3.65, 17.51, 30.92], [1.82, 14.05, 30.54], [1.82, 16.31, 30.38], [1.82, 18.65, 29.79], [3.65, 14.89, 29.41], [3.65, 17.25, 28.62], [3.65, 19.52, 28.63], [1.82, 16.07, 28.1], [1.82, 13.8, 28.0], [1.82, 18.31, 27.28], [3.65, 15.35, 26.89], [3.65, 19.82, 26.3], [3.65, 17.57, 26.07], [1.82, 14.13, 25.7], [1.82, 16.37, 25.49], [1.82, 18.88, 24.76], [3.65, 14.76, 24.39], [3.65, 17.21, 23.83], [3.65, 19.42, 23.39], [1.82, 16.03, 23.15], [1.82, 13.78, 22.95], [1.82, 18.18, 22.3], [3.65, 15.38, 21.88], [3.65, 19.87, 21.16], [3.65, 17.64, 20.74], [1.82, 14.1, 20.62], [1.82, 16.36, 20.54], [1.82, 18.78, 19.83], [3.65, 13.08, 19.07]], "largest_force_eV_per_A": 0.026}, "notes_on_the_results": {"warnings": ["The joined cell has rearranged, moving an atom of Ni in Ni₂Si by 1.8 Å, and another search could end elsewhere.", "In the joined cell, through much of the slab of NdZn, some distances between neighbours have changed by about 0.3 Å beyond any strain, so it may no longer have the structure that is named."]}, "run_times": ["structure search with the learned potential PET-MAD and D3 (130 atoms): 207 s on 16 vCPUs (AMD EPYC).", "r²SCAN+rVV10 relaxation of a slab in our DFT code, 7 runs (40 to 130 atoms): 277 to 2,995 s each on 16 vCPUs (Intel Xeon).", "r²SCAN+rVV10 single point of a slab in our DFT code, 7 runs (40 to 130 atoms): 61 to 771 s each on 16 vCPUs (Intel Xeon)."]}